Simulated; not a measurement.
{"formula": "Y2Rh4Ge3", "space_group": "Cmce", "property": "optical response and colour of a metal", "method": {"name": "r²SCAN", "program": "dft", "known_error": "In our tests on 21 metals, its reflectance near 633 nm missed the measured one by 4 percentage points in the median, but by 19 to 28 in copper, TiN and AuAl₂, and in an earlier test by 38 in VN."}, "notes": ["The spectrum is that of independent particles, without local fields or spin–orbit coupling. The free electrons' damping isn't calculated, but taken as 0.1 eV. The transitions between bands are smeared by 0.1 eV, and their lifetimes, which would smooth peaks and dips, are left out.", "A reflectance is a flat surface's at normal incidence, and the colour is that of its mirror reflection in daylight. They and ε are means over polarisations. The film is free-standing and has that mean ε, and the sunlight is AM1.5G. The sphere is far smaller than the wavelength, and a value for a range is a mean over photon energy.", "The lowest plasmon is taken as the first energy at which ε₁ rises through zero with an ε₂ under 2, or under 5 if that zero is sharp. The strongest peak of energy loss can lie far higher. Over 8 eV ε₁ often grazes zero, so the plasmon can be many eV wide, and another zero could have counted. Its energy hasn't been tested against measurement."], "values": {"unscreened_plasma_energy_of_free_electrons_eV": 2.57, "least_unscreened_plasma_energy_over_polarisations_eV": 2.23, "polarisation_of_plasmon_and_onset": "along b", "lowest_plasmon_eV": 16.89, "interband_onset_eV": null, "reflectance_percent": {"450 nm": 51, "550 nm": 53, "633 nm": 51, "650 nm": 51}, "permittivity_at_633_nm": {"ε1": 3.8, "ε2": 20}, "interband_ε2": {"0.5 eV": 86, "0.75 eV": 43, "1 eV": 32, "1.25 eV": 29, "1.5 eV": 23, "2 eV": 20, "3 eV": 13, "5 eV": 8.2}, "colour_CIELAB": {"L*": 77, "a*": -2, "b*": 2, "C*": 2}, "sunlight_absorbed_by_an_opaque_piece_percent": 44, "daylight_through_a_10_nm_film_percent": 22, "width_of_hyperbolic_range_eV": 0.0, "absorption_of_a_small_sphere_in_water_um2_per_um3": {"400 to 700 nm": 15, "700 to 1350 nm": 5.5}, "mean_interband_ε2_from_800_to_2500_nm": 38}, "structure": {"cell": {"a": 5.596, "b": 14.84, "c": 7.338}, "sites": [["Y", "8f", 0, 0.106, 0.415], ["Rh", "8e", 0.25, 0.434, 0.25], ["Rh", "8f", 0, 0.1825, 0.0177], ["Ge", "4a", 0, 0, 0], ["Ge", "8e", 0.25, 0.2666, 0.25]], "relaxed_in": "r²SCAN", "starting_structure": "a guess, made by putting other elements into a known structure and scaling its cell"}, "ground_state": {"method": "r²SCAN", "program": "dft", "energy_above_hull_meV_per_atom": 65, "magnetic_order": "none"}, "notes_on_the_results": {"notes": ["The free electrons' plasma energy is 2.57 eV (2.2 along a, 3.0 along b and 2.4 along c). The plasmon is given for light polarised along b, where the crystal conducts best. That polarisation's ε₁ first rises through zero at 1.52 eV, but with an ε₂ of 20 that is too damped to count as a plasmon. The lowest zero that is sharp, or has little loss, is the plasmon at 16.89 eV.", "For light polarised along b, the ε₂ of the transitions between bands is already over 1 at 0.3 eV, the lowest energy that is looked at, so no onset is given. A clear window, in which it stays under 1 just above the plasmon, is looked for only where the plasmon lies under 5 eV.", "At 633 nm, depending on the polarisation, it reflects 50% along a, 50% along b and 53% along c, a contrast of 3 points.", "The absorption of a small sphere of it in water has no strong, clear peak between 0.5 and 5 eV, but rises to 51 μm² per μm³ by 5 eV. The sphere's plasmon needs ε₁ near −3.5 and a small ε₂.", "From 2.91 eV to 4.82 eV, ε₁ is negative for one polarisation and positive for another, and that is the widest of several such stretches. But to count as hyperbolic it has to be larger in size than ε₂ in both, and no such range is 0.05 eV wide. Within that stretch it comes nearest at 3.38 eV, where ε is −0.89 + 10i along a, 1.2 + 11i along b and −1.3 + 12i along c."]}, "run_times": {"this_property": ["r²SCAN single point with independent-particle optics (18 atoms, 216 k-points, 108-point k-mesh for the optics, 285 bands, k·p interpolation between the k-points): 1.7 min on 16 vCPUs (Intel Xeon)."]}}